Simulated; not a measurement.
{"formula": "Li2TaNbO6", "space_group": "R3", "property": "point defect", "of": {"defect": "Nb vacancy"}, "method": {"name": "HSE06 supercell at one k-point, with the atoms relaxed from where r²SCAN left them after a search in PBEsol, and corrected for its size, with r²SCAN's changes of energy in a larger supercell of 190 atoms", "program": "VASP 6.6.1, with our DFT code for the band gap and the permittivities, and pydefect 0.10.1 for the correction", "known_error": "This sort of defect wasn't checked systematically, but donors' levels deeper than 0.1 eV were 0.3 eV from measured ones on average, and anion vacancies' 0.5 eV; those tests had no larger supercell and no relaxation in the hybrid."}, "notes": ["Charges from +3 to −5 were calculated, in a supercell of 80 atoms whose images lie 10.3 Å apart. There, at one mean-value k-point, away from Γ, VASP relaxed 76 defect structures with PBEsol, and then, with r²SCAN, the best at each charge that the defect held. A relaxation stops, often at its first step in the second functional, once it is predicted to gain under 4 meV more in the first or 8 meV in the second, and that gain is counted. One that runs out of steps may have up to 50 meV left. The size correction (after Kumagai and Oba) uses a static permittivity of 29 to 41 by axis.", "Each charge's spin was chosen at a k-point that splits degenerate levels, and in PBEsol unless another came close there, so a higher one may be the true one. Only the nearest neighbours are listed, so longer bonds may be left out.", "In such a compound of Nb and Ta, HSE06's gap may be too wide as well as too narrow, and the levels' depths err with it.", "The remaining notes are on the crystal's structure and ground state.", "In a wide-gap oxide of Ti, V, Nb, Ta, Mo or W, the gap in r²SCAN is typically 0 to 15% below the measured edge of absorption, by our tests."], "caution": "Some of these results are doubtful; see the notes after them.", "structure": {"cell": {"a": 5.136, "c": 13.84}, "sites": [["Li", "3a", 0, 0, 0], ["Li", "3a", 0, 0, 0.4965], ["Ta", "3a", 0, 0, 0.7152], ["Nb", "3a", 0, 0, 0.2159], ["O", "9b", 0.0456, 0.3437, 0.7814], ["O", "9b", 0.0466, 0.7029, 0.2817]], "relaxed_in": "r²SCAN", "starting_structure": "an ordered model of a disordered alloy, made by putting other elements into a structure from the Materials Project or the Crystallography Open Database and relaxing it with the learned potential PET-OMat"}, "values": {"host_band_gap_eV": 5.15, "stable_charges": [3, 0, -5], "further_charges_may_be_stable": true, "transition_levels": [{"charges": "+3/0", "above_valence_band_eV": 1.58, "below_conduction_band_eV": 3.57}, {"charges": "0/-5", "above_valence_band_eV": 2.38, "below_conduction_band_eV": 2.77}]}, "ground_state": {"method": "r²SCAN", "program": "our DFT code", "energy_above_hull_meV_per_atom": 2, "magnetic_order": "none"}, "notes_on_the_results": {"notes": ["VASP then relaxed the perfect cell and nine of the defect's structures in HSE06, on the same lattice. The perfect cell's atoms moved by up to 0.02 Å, which gained 0.12 eV, and the defect's structures were given the same moves beforehand. The valence-band top is the perfect cell's highest level, moved by r²SCAN's step from its k-point to the true top. The gap of 5.15 eV is HSE06's by our DFT code on r²SCAN's structure, plus the 0.05 eV by which relaxing widened it at the cell's k-point. These values leave out spin–orbit coupling, which narrows the ground state's gap by 0.07 eV.", "With r²SCAN, VASP also relaxed the states that are stable or nearly so in a larger supercell, of 190 atoms whose images lie 13.7 Å apart, and corrected them likewise. That changed their energies by +0.12 eV at +3, +0.25 eV at +2, +0.04 eV at +1, +0.01 eV at 0, −0.06 eV at −1, −0.07 eV at −2, −0.11 eV at −3, −0.12 eV at −4 and −0.13 eV at −5. HSE06 wasn't run in that cell, and its energies at those charges are given the same changes.", "As the Fermi level rises through the gap, the defect's charge goes from +3 to 0, then −5. (+3/0) lies 1.58 eV above the valence-band top and 3.57 eV below the conduction-band bottom. It takes more than one electron at once (negative U), and there the charge +2 lies 0.43 eV higher and +1 lies 0.32 eV higher. (0/−5) lies 2.38 eV above the valence-band top and 2.77 eV below the conduction-band bottom. It takes more than one electron at once (negative U), and there the charge −1 lies 0.11 eV higher, −2 lies 0.38 eV higher, −3 lies 1.04 eV higher and −4 lies 0.49 eV higher.", "Counting from the valence-band top, the study from r²SCAN's energies, in HSE06's gap of 5.10 eV on r²SCAN's structure, has (+3/0) at 1.48 eV; (0/−5) at 2.36 eV.", "At a charge of −5, its 6 nearest O (at first 1.88 to 2.10 Å away) move about 0.2 Å outwards. At a charge of 0, with one unpaired electron and 96% of the atoms' spin on three O, one O atom nearby moves 1.8 Å, into the empty site, and then has 2 O at 1.33 Å. At a charge of +3, with two unpaired electrons and 92% of the atoms' spin on five O, one O atom nearby moves 1.8 Å, into the empty site, and then has 2 O at 1.33 Å, while one other O atom moves 1.4 Å, and 5 atoms have between them formed 3 O–O bonds of 1.33 Å.", "The defect's own relaxation in HSE06 gained 0.03 eV at +3, 0.07 eV at +2, 0.04 eV at +1, 0.03 eV at 0, 0.12 eV at −1, 0.03 eV at −2, 0.03 eV at −3, 0.03 eV at −4 and 0.02 eV at −5.", "The following capture's numbers are only for information, and aren't settled, since one of its two states isn't counted as stable. At a charge of 0 the defect can capture an electron from the conduction-band bottom, which frees 2.66 eV. Its luminescence isn't settled, since with the atoms held the charge of −1 didn't stay on the defect, so these numbers are only for information. The atoms then move, by 5.5 amu^½ Å in mass-weighted distance, and give 2.64 eV to phonons, so the emission peaks at 0.02 eV. Of that relaxation, 0.28 eV is the correction for the cell's size, mostly for the ions' polarisation beyond it. The motion and its forces are only those within the cell. By the forces that set off that motion, the phonons' mean energy is 18 meV, and so the Huang–Rhys factor is 143. That makes the band 0.52 eV wide at half its height in the cold, and 0.89 eV at 300 K. The two states' parabolas cross 0.00 eV up, which is the classical barrier to capture without light. Any error in HSE06's gap passes into these energies. This capture is at the level (0/−1), 2.49 eV above the valence-band top and 2.66 eV below the conduction-band bottom. That isn't among the levels above, since the state at a charge of −1 misses being stable by 0.11 eV where it comes nearest. In that state, with two unpaired electrons and 93% of the atoms' spin on two O, one O atom nearby moves 1.6 Å towards the site, and then has 1 O at 1.22 Å.", "At a charge of +1 at least one starting structure didn't settle, or rearranged the whole cell, and is left out. At a charge of −3 or above, the vacancy's holes can bond the anions around it in many ways. So further starting structures brought those anions together, or moved one towards the empty site. The most promising new structures, if any, were also relaxed in r²SCAN, and count where it finds them clearly lower. A still lower one isn't ruled out. At a charge of −5 the correction for the cell's size is 2.2 eV. It takes the charge as a point, and hasn't been tested here at so high a charge, so what rests on that state is less sure than usual. Not every starting structure settled in the search for a distortion that traps a hole at a charge of −5, so a lower state at a charge of −4 may have been missed.", "The study in r²SCAN has these doubts, which the hybrid hasn't tested. With the Fermi level at the valence-band top, Ta on Nb's site and a distant vacancy of Ta together cost 2.9 eV less, so there this vacancy may turn into such a pair. With the Fermi level at the conduction-band bottom, Li on Nb's site and a distant vacancy of Li together cost 1.8 eV less, so there this vacancy may turn into such a pair."]}, "run_times": {"this_property": ["Our DFT code, r²SCAN single point (10 atoms, 98 k-points): 5 s on 4 vCPUs (AMD EPYC).", "Our DFT code, HSE06 single point with band energies (10 atoms, 4×4×4 k-mesh, bands at 6 k-points): 18 s on 16 vCPUs (AMD EPYC).", "Our DFT code, r²SCAN single point with band energies (10 atoms, 6×6×6 k-mesh, bands at 4 k-points): 12 s on 4 vCPUs (Intel Xeon Platinum 8488C).", "Our DFT code, r²SCAN DFPT Γ-point phonons, permittivity and Born charges with their ground state (10 atoms, 98 k-points, further k-points of its own for the field's response): 14 s on 16 vCPUs (AMD EPYC).", "pydefect, finite-size charge corrections, 114 runs: 1 to 8 s each on 4 vCPUs, summing to 5.1 min.", "Its runs, timed or not, include those on the perfect crystal, and the semilocal search for the defect's structures."]}}